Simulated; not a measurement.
{"formula": "CsErCuSe3", "space_group": "Cmcm", "property": "magnetic ground state among collinear orders", "method": {"name": "r²SCAN+rVV10", "program": "our DFT code", "known_error": "On metals with no moment on V to Ni or in an f shell in our tests, it told rightly whether a magnet has a net moment or is an antiferromagnet in 4 of 7, gave moments to 7 of 18 that have no magnetic order, and made weak magnets' moments several times too large. Its competing phases and elements may have used any of our builds. Put on one zero, their energies agreed within 0.13 meV per atom in nine of ten, but about one magnetic run in fifty ended in another state."}, "notes": ["The moments are spins alone, and a site's is that within a sphere whose radius is about 0.4 of its atom's shortest bond.", "A label such as Se1 counts that element's sites, in the structure's order.", "Er is calculated as trivalent, with its 4f electrons held in the core, so their moment and levels are left out. Its PAW file is pslibrary's, regenerated with an added f projector that was set by agreement with VASP."], "caution": "Some of these results are doubtful; see the notes after them.", "structure": {"cell": {"a": 4.013, "b": 15.603, "c": 10.751}, "sites": [["Cs", "4c", 0, 0.2606, 0.25], ["Er", "4a", 0, 0, 0], ["Cu", "4c", 0, 0.5413, 0.25], ["Se", "4c", 0, 0.952, 0.25], ["Se", "8f", 0, 0.38, 0.5572]], "relaxed_in": "r²SCAN+rVV10", "starting_structure": "a calculated one, made by putting other elements into a structure from the Materials Project or the Crystallography Open Database and relaxing it with the learned potential PET-OMat"}, "values": {"magnetic_order_without_4f_moments": "antiferromagnetic", "kind_of_order_is_decided_in_this_method": false, "net_moment_without_4f_moments_μB_per_formula_unit": 0.0, "site_moments_without_4f_moments_μB": {"Cu": [0.15, -0.15], "Se1": [0.08, -0.08], "Se2": [0.04, -0.04]}, "list_of_orders": [{"order": "the ground state's order (spins opposed in all of the Cu–Cu pairs at 8.11 Å)", "energy_meV_per_magnetic_atom": -1.4}, {"order": "parallel spins", "energy_meV_per_magnetic_atom": 0}, {"order": "no moments", "energy_meV_per_magnetic_atom": 6.3}]}, "ground_state": {"method": "r²SCAN+rVV10", "program": "our DFT code", "energy_above_hull_meV_per_atom": 27}, "notes_on_the_results": {"notes": ["By their coarse meshes of k-points, the list's energies can be several meV off.", "The magnetic order is undecided, since the lowest states are too close to rank with confidence. One of them has a net moment of 0.4 μB per formula unit, and the values are for another. Spins are parallel out to 8.03 Å, and opposed in all of the Cu–Cu pairs at 8.06 Å and in all at 8.68 Å. The spins form alternating (012) layers, 2.5 Å apart. Only some starts reach its moments, and DFT often gives such a metal moments that the real one lacks, so this one's may not be real. In the real crystal, ordered 4f spins can induce such weak moments, and set their order.", "This is the lowest state found from ten collinear starts. The list's distances and energies, per Cu, are from rougher runs with fewer k-points, on the structure relaxed from parallel spins. With the two compared states relaxed and with the full k-points, this state lies 3.0 meV per Cu below parallel spins."]}}